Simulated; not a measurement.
{"formula": "SrPbO3", "space_group": "Pnma", "property": "an insulator's quasiparticle gap, as photoemission measures it", "method": {"name": "G₀W₀, starting from the crystal as relaxed in r²SCAN", "program": "dft", "settings": {"start": "r²SCAN"}, "as_run": ["G₀W₀ from r²SCAN, by the DFT code, on the structure that r²SCAN relaxed in the DFT code, with the screening's full dependence on frequency and without spin–orbit coupling or phonons."], "by_quantity": ["band gap, least direct gap: G₀W₀ from r²SCAN"], "in_general": "One step of many-body perturbation theory corrects a starting functional's band edges for screened exchange and correlation. Excitons, phonons and spin–orbit coupling, which usually lower absorption edges, are left out. Started from r²SCAN it averaged 0.1 eV above 24 simple solids' measured gaps, and started from HSE06 0.3, scattering by 0.2. From r²SCAN, shallow filled d levels left gaps too narrow, by 1.4 eV in CuCl and 0.5 in ZnO, probably partly because our basis is incomplete. The DFT code calculates the quasiparticle levels. Our own scripts extrapolate them in plane waves and k-points, interpolate the corrections onto the crystal's denser bands, and for heavy atoms may estimate spin–orbit coupling from its effect in r²SCAN."}, "notes": ["G₀W₀ from r²SCAN, by the DFT code, on the structure that r²SCAN relaxed in the DFT code, with the screening's full dependence on frequency and without spin–orbit coupling or phonons."], "values": {"band_gap_by_G₀W₀_from_r²SCAN_in_eV": 1.57, "least_direct_gap_by_G₀W₀_from_r²SCAN_in_eV": 1.57, "excess_of_the_least_direct_gap_over_the_band_gap_by_G₀W₀_from_r²SCAN_in_eV": 0}, "structure": {"cell": {"a": 6.013, "b": 8.355, "c": 5.876}, "sites": [["Sr", "4c", 0.0491, 0.25, 0.4875], ["Pb", "4a", 0, 0, 0], ["O", "4c", 0.4639, 0.25, 0.597], ["O", "8d", 0.2045, 0.5511, 0.7016]], "relaxed_in": "r²SCAN", "starting_structure": "a measured one from the Crystallography Open Database"}, "notes_on_the_results": {"notes": ["Band gap by G₀W₀: 1.57 eV, direct, at Γ. Other k-points, in another valley or along a flat band, lie so near an edge in energy that whether the gap is direct is too close to tell. Taken at face value, the valence band is 0.02 eV lower at a point near k = (0, 0.33, 0) than at Γ. Here k is in the reciprocal axes of the conventional cell.", "In r²SCAN, G₀W₀'s two edge states lie 1.00 eV apart. With bare exact exchange in place of r²SCAN's exchange and correlation they would lie 5.4 eV apart, so screening takes back 3.8 eV. The quasiparticles' weights Z are 0.72 at the top and 0.75 at the bottom.", "Convergence: 54 k-points, with the screening and the empty bands cut off at 100 eV, give an unconverged 1.51 eV. Extrapolating the mesh, from 27 and 54 points, changes that by −0.01 eV. Extrapolating the basis, by runs with harder PAW files and cutoffs of up to 260 eV on a coarser mesh, and by a remainder that is fitted to higher cutoffs in small cells, changes it by +0.07 eV. The numerical error is about ±0.05 eV, mostly from the basis.", "Spin–orbit coupling changes r²SCAN's gap by under 0.02 eV."], "on_the_method": {"caveats": ["The numerical error is about ±0.05 eV, mostly from the basis."], "uncertainty_of_the_calculation": {"band gap": "0.05 eV"}}}, "run_times": {"this_calculation": ["G₀W₀@r²SCAN quasiparticle energies with their ground state, 2 runs (20 atoms): 26 s (3×3×3 k-mesh, 754 bands, 100 eV screening cutoff) and 1.9 min (2 k-points, 2,910 bands, 260 eV screening cutoff) on 16 vCPUs.", "G₀W₀@r²SCAN quasiparticle energies with their ground state (20 atoms, 54 k-points, 754 bands, 100 eV screening cutoff): 39 s on 60 vCPUs (AMD EPYC).", "G₀W₀@r²SCAN quasiparticle energies with their ground state, 3 runs (20 atoms, 2 k-points): from 13 s (754 bands, 100 eV screening cutoff) to 50 s (1,521 bands, 165 eV screening cutoff) on 4 vCPUs (Intel Xeon), summing to 89 s.", "r²SCAN single point with band energies (20 atoms, 36 k-points, bands at 14 k-points): 15 s on 4 vCPUs (Intel Xeon).", "r²SCAN+SOC single point with band energies (20 atoms, 36 k-points, with a search for the band edges over many further k-points): 23 s on 16 vCPUs (AMD EPYC).", "Together these used 89 vCPU-minutes."]}}